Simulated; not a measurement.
{"formula": "CaCo2Ga9", "space_group": "P6/mmm", "property": "orbital make-up of the electronic states", "method": {"name": "r²SCAN, with Löwdin's projections of the states", "program": "our DFT code", "known_error": "In our tests on 61 crystals, our DFT code and VASP agreed within 0.05 eV on a centre and 1 point on a share nine times in ten, but another choice of orbitals often changes a share by 10 to 60% of itself, and typically moves a centre by 0.1 eV, or by 0.3 for an early metal's d and 0.7 for a metal's p."}, "notes": ["Our DFT code projects the states on free atoms' orbitals, made orthogonal by Löwdin's method, and our own script averages over energy, so counts and shares are approximate.", "A shell's centre is the mean energy of the middle 80% of its filled states, over all its element's atoms, and its marks are the means around their 10% and 90% points. Its count includes its share of the bonds, so a formally empty shell has one too.", "Energies are from the Fermi level, and states are counted down to −12 eV, or −17 for Ga 4s and Ga 4p. A shell may have gaps between its marks, so its centre is a mean and needn't be a level. Weight in a distant band can pull a mark far out, and the centre too.", "Densities of states are of both spins, and are converged to about 5%, except beside narrow peaks and in dips. Those at the Fermi level are averaged over about 0.1 eV, so beside a steep edge they take in its tail.", "The rest of the states lies in shells that aren't named, such as most elements' outer s, or in no orbital, as between the atoms. Most metals' empty p shells aren't projected on, so their neighbours' counts and shares take in part of that weight.", "The empty d shell of Ca is projected on for the shares, and not for the counts.", "The d shell of Ca is wide enough to take in part of the neighbours' states, so its weight at the Fermi level can be too high.", "The remaining notes are on the crystal's structure and ground state.", "r²SCAN puts the magnetic metals Cr, Fe and Co too low in energy beside many of their compounds, so one that has been made can seem unstable, most of all where that element is among its competing phases."], "structure": {"cell": {"a": 7.806, "c": 3.8}, "sites": [["Ca", "1a", 0, 0, 0], ["Co", "2c", "1/3", "2/3", 0], ["Ga", "3f", 0.5, 0, 0], ["Ga", "6m", 0.2071, 0.4142, 0.5]], "relaxed_in": "r²SCAN", "starting_structure": "a calculated one from the Alexandria database"}, "values": {"filled_shells": {"Co 3d": {"electrons_per_atom": 8.0, "centre_eV": -2.2, "lower_mark_eV": -3.8, "upper_mark_eV": -1.0}, "Ga 4s": {"electrons_per_atom": 1.1, "centre_eV": -6.64, "lower_mark_eV": -10.6, "upper_mark_eV": -2.8}, "Ga 4p": {"electrons_per_atom": 2.2, "centre_eV": -4.12, "lower_mark_eV": -9.2, "upper_mark_eV": -1.0}}, "states_at_the_fermi_level_per_eV_per_atom": 0.15, "mean_states_per_eV_per_atom_in_ranges_from_the_fermi_level": {"−1.5 to 0 eV": 0.48, "−0.3 to 0 eV": 0.17, "0 to 0.3 eV": 0.22, "0 to 1.5 eV": 0.37}, "shares_at_the_fermi_level_percent": {"Ga 4p": 52, "Co 3d": 27, "Ga 4s": 9, "Ca 3d": 8, "the rest": 4}, "states_at_the_fermi_level_per_eV_per_atom_of_its_element": {"Ca 3d": 0.14, "Co 3d": 0.24, "Ga 4s": 0.018, "Ga 4p": 0.11}}, "ground_state": {"method": "r²SCAN", "program": "our DFT code", "energy_above_hull_meV_per_atom": 14, "magnetic_order": "none"}, "notes_on_the_results": {"notes": ["Within 1.5 eV of the Fermi level the density of states, per eV and atom and averaged over about 0.1 eV, is highest (0.91) at −1.25 eV. Within 1.5 eV of the Fermi level it is lowest (0.15) at the Fermi level."]}, "run_times": {"this_property": ["Our DFT code, r²SCAN single point with density of states, 2 runs (12 atoms, 324 k-points, 1,700-point k-mesh for the density of states): 18 to 20 s each on 16 vCPUs (AMD EPYC).", "Of these, the runs added for the analysis of the shells (methods run: r²SCAN) used 4.8 vCPU-minutes.", "Of these, the runs added for the analysis of the Fermi level (methods run: r²SCAN) used 5.3 vCPU-minutes.", "A calculation may also rest on runs that weren't added for it."]}}